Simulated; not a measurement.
{"formula": "FrMn(SeO4)2", "space_group": "C2/m", "property": "effective masses", "method": {"name": "r²SCAN+U without spin–orbit coupling or phonons, as the bare bands' conductivity masses, averaged over each edge's carriers at 300 K", "program": "The DFT code and BoltzTraP2 26.3.1"}, "notes": ["A carrier's mass is the harmonic mean over directions.", "The distance to the next band is the least at one k-point, among the states within 0.1 eV of the edge.", "The moments are held in their order, which a real crystal may have lost at 300 K. Another order, even of nearly the same energy, can halve or double a heavy mass.", "Values are capped at 50 mₑ. A heavier mass is only rough, and the interpolation's noise can make it far too light.", "These masses can depend strongly on the U, and with the same U two codes differed by a quarter in one of our tests. Real carriers in such a crystal may hop as small polarons, which are left out.", "The remaining notes are on the crystal's structure and ground state.", "Nearly all the compounds of Fr from which the hull is built are copies of like elements' compounds, so a missing competing phase is likelier than usual.", "In our tests on oxides, the gap in r²SCAN with a U missed measured ones by 0.5 eV on average, and was about as often too wide as too narrow.", "r²SCAN+U can choose the wrong magnetic order, or give one to a crystal that really has none."], "caution": "Some of these results are doubtful; see the notes after them.", "structure": {"cell": {"a": 8.868, "b": 5.359, "c": 8.892, "beta": 93.42}, "sites": [["Fr", "2a", 0, 0, 0], ["Mn", "2c", 0, 0, 0.5], ["Se", "4i", 0.3727, 0, 0.6713], ["O", "4i", 0.2415, 0, 0.5364], ["O", "4i", 0.3188, 0, 0.842], ["O", "8j", 0.0138, 0.251, 0.3431]], "relaxed_in": "r²SCAN+U (U = 1.7 eV on Mn)", "starting_structure": "a guess, made by putting other elements into another crystal's structure, with its cell estimated from like compounds, by learned potentials and a fit to DFT's volumes"}, "values": {"electron_mass_mₑ": 2.7, "electron_masses_by_direction_mₑ": {"along b": 0.91, "at 17° from [10−1]": "over 50", "at 17° from [101]": "over 50"}, "electron_density_of_states_mass_mₑ": 7.9, "effective_density_of_conduction_states_at_300_K_per_cm3": 5.6e+20, "distance_to_the_next_conduction_band_of_its_spin_eV": 2.31, "hole_mass_mₑ": 11, "hole_masses_by_direction_mₑ": {"along b": 3.8, "at 14° from [101]": "over 50", "at 14° from [10−1]": "over 50"}, "hole_density_of_states_mass_mₑ": 13, "effective_density_of_valence_states_at_300_K_per_cm3": 1.1e+21, "distance_to_the_next_valence_band_of_its_spin_eV": 0.58}, "ground_state": {"method": "r²SCAN+U", "program": "dft", "energy_above_hull_meV_per_atom": 0, "magnetic_order": "antiferromagnetic"}, "notes_on_the_results": {"notes": ["Electrons: 0.91 mₑ along b, 1700 at 17° from [10−1] and over 100000 at 17° from [101], with a harmonic mean of 2.74. Their density-of-states mass, with all bands and valleys, is 7.89 mₑ. At the edge's own wavevector, the next band of its spin lies 2.37 eV higher. Among the states within 0.1 eV of the edge, that vertical distance falls to about 2.31 eV.", "Holes: 3.84 mₑ along b, 730 at 14° from [101] and 1100 at 14° from [10−1], with a harmonic mean of 11.4. Their density-of-states mass, with all bands and valleys, is 12.5 mₑ. At the edge's own wavevector, the next band of its spin lies 0.83 eV lower. Among the states within 0.1 eV of the edge, that vertical distance falls to about 0.58 eV.", "The gap of these bands, 1.31 eV, is well under HSE06's, 2.79, but HSE06 can overstate the gaps of such compounds, so either may be the nearer.", "The magnetic cell is twice as large as the crystal's primitive cell. That folds the bands, so the next band can be the same one, brought from another wavevector."], "on_the_method": {"known_error": "We have no test on magnets or on bands as narrow as its holes', whose masses depend strongly on the functional and the U, and whose real carriers often hop as small polarons."}}, "run_times": {"this_property": ["r²SCAN+U single point with band energies, 6 runs (24 atoms, 100 k-points, spin-polarised): from 35 s (bands at 2 k-points) to 7.5 min (bands at 260 k-points) on 16 vCPUs, summing to 13 min.", "BoltzTraP2, band interpolation and Boltzmann transport (24 atoms, 4 bands, 424 irreducible k-points): 3 s on 4 vCPUs (Intel Xeon).", "Together these used 3.5 vCPU-hours."]}}